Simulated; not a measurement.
{"material": "β-Al₀.₅Ga₁.₅O₃/β-Al₀.₂₅In₀.₂₅Ga₁.₅O₃ on β-Al₀.₅Ga₁.₅O₃(010)", "family": "junctions of β-Ga₂O₃'s alloys", "design": {"substrate": "beta-Al0.5Ga1.5O3", "face": "010", "first": "beta-Al0.5Ga1.5O3", "second": "beta-Al0.25In0.25Ga1.5O3"}, "junction": "β-Al₀.₅Ga₁.₅O₃/β-Al₀.₂₅In₀.₂₅Ga₁.₅O₃ on β-Al₀.₅Ga₁.₅O₃(010)", "structure": "β-gallia", "substrate": "β-Al₀.₅Ga₁.₅O₃", "face": "(010)", "method": {"program": "dft", "version": "0.2.0 for most permittivities and relaxations of superlattices", "settings": "PAW at 520 eV. Each layer is relaxed in r²SCAN as a strained bulk crystal. Its band edges are those of a dielectric-dependent hybrid, which is PBE0 with its share of exact exchange set once to the inverse of the layer's electronic permittivity in r²SCAN. r²SCAN adds the shifts from a finer k-mesh and from spin–orbit coupling. The potentials at the atoms of an r²SCAN superlattice line up the two layers, whose middles are held while the interfaces relax, and the barriers are the mean of its two interfaces'."}, "check_against_measurements": {"summary": "The barrier for electrons was compared with 10 measured junctions of β-(Al,Ga)₂O₃ on β-Ga₂O₃ (Bhuiyan et al., 2020, 2021 and 2023; Wakabayashi et al., 2018), each a valence offset from photoemission plus measured gaps, with up to 52% Al, which was rounded to eighths. Its mean error was 0.07 eV in a value and 0.12 eV in a change between two junctions, but nine of the ten come from one laboratory and are uncertain by 0.15 to 0.2 eV, and four are on (100), which isn't offered here since its calculated value depends by up to 0.2 eV on where the alloy's cell is cut. The barrier for holes, on which the type of alignment rests, failed its check, and the face's effect, alloys with In or more Al, other substrates and the gaps are unchecked.", "properties": {"barrier for electrons": {"bar": "met", "least_change_taken_as_resolved": "0.2 eV"}}, "failed": {"barrier for holes": "an error in a change of 0.133 eV, against a bar of 0.06 and 0.125 for predicting no change"}}, "warnings": "An alloy is one small ordered cell, the interfaces are undoped, and the atoms don't vibrate. Whether a layer could be grown, or would relax its strain, separate or take another structure, is untested.", "definitions": "The barrier for electrons is the second layer's conduction edge less the first's, and that for holes is the first's valence edge less the second's. Of the four methods, the last is the result, and the only one that the check against measurements speaks of. The substrate only sets the lattice in the plane. Strain is positive under tension, against a lattice that in an alloy is interpolated linearly between calculated ones.", "barriers_from_the_first_layer_into_the_second_eV": {"r²SCAN": {"electrons": -0.473, "holes": 0.084}, "HSE06": {"electrons": -0.475, "holes": 0.074}, "dielectric-dependent hybrid": {"electrons": -0.522, "holes": -0.003}, "that hybrid with spin–orbit coupling": {"electrons": -0.522, "holes": -0.003}}, "calculated_alignment": "between straddling and staggered, as one barrier is under 0.1 eV", "layers": [{"material": "β-Al₀.₅Ga₁.₅O₃", "is_an_ordered_model_of_an_alloy": true, "strains_along_the_cell_vectors_in_the_plane_percent": [0.0, 0.0], "principal_strains_in_the_plane_percent": [-0.0, 0.0], "strain_along_the_growth_percent": -0.35, "mean_bonds_A": {"Al–O": 1.939, "Ga–O": 1.987, "Ga–O in tetrahedra": 1.842}, "electronic_permittivity_r2scan": 3.55, "share_of_exact_exchange": 0.282, "orbitals_of_the_edges_r2scan": {"valence": {"O 2p": 0.984, "Ga 3d": 0.011}, "conduction": {"O 2s": 0.308, "O 2p": 0.046, "Al 3s": 0.074, "Ga 4s": 0.559, "Ga 4p": 0.012}}, "gap_eV": {"r²SCAN": 3.394, "HSE06": 4.526, "dielectric-dependent hybrid": 5.583, "that hybrid with spin–orbit coupling": 5.583}, "structure_before_relaxing_A": {"symbols": ["O", "O", "O", "O", "O", "O", "O", "O", "O", "O", "O", "O", "Al", "Al", "Ga", "Ga", "Ga", "Ga", "Ga", "Ga"], "cell": [[5.761, 0.0, 0.0], [-2.910677, 11.787965, 0.0], [0.0, 0.0, 3.007]], "positions": [[0.153448, 1.945014, 0.0], [2.739896, 2.039318, 0.0], [0.036881, 5.846831, 0.0], [2.813442, 5.941134, 0.0], [0.110427, 9.748647, 0.0], [2.696875, 9.842951, 0.0], [4.26878, 0.047152, 1.5035], [1.565766, 3.854665, 1.5035], [4.152213, 3.948968, 1.5035], [-1.30189, 7.838997, 1.5035], [1.284557, 7.933301, 1.5035], [-1.418457, 11.740813, 1.5035], [2.962416, 4.007908, 0.0], [-0.112093, 7.780057, 0.0], [1.343246, 1.886074, 1.5035], [1.507077, 9.901891, 1.5035], [4.318034, 1.060917, 0.0], [-1.467711, 10.727048, 0.0], [-0.012373, 4.833066, 1.5035], [2.862695, 6.954899, 1.5035]]}, "structure_after_relaxing_A": {"symbols": ["O", "O", "O", "O", "O", "O", "O", "O", "O", "O", "O", "O", "Al", "Al", "Ga", "Ga", "Ga", "Ga", "Ga", "Ga"], "cell": [[5.761, 0.0, 0.0], [-2.910677, 11.787965, 0.0], [0.0, 0.0, 2.996331]], "positions": [[0.148571, 1.977294, -0.0], [2.762828, 2.112978, -0.0], [0.02595, 5.896006, -0.0], [2.824373, 5.89196, 0.0], [0.087495, 9.674987, 0.0], [2.701752, 9.810671, 0.0], [4.266325, 0.030011, 1.498166], [1.598847, 3.895765, 1.498166], [4.111105, 3.992489, 1.498166], [-1.260782, 7.795476, 1.498166], [1.251476, 7.8922, 1.498166], [-1.416002, 11.757954, 1.498166], [2.954173, 4.044732, -0.0], [-0.10385, 7.743233, 0.0], [1.365793, 1.907407, 1.498166], [1.48453, 9.880558, 1.498166], [4.314434, 1.085655, -0.0], [-1.464111, 10.702311, 0.0], [-0.021219, 4.838561, 1.498166], [2.871541, 6.949404, 1.498166]]}}, {"material": "β-Al₀.₂₅In₀.₂₅Ga₁.₅O₃", "is_an_ordered_model_of_an_alloy": true, "strains_along_the_cell_vectors_in_the_plane_percent": [-1.32, -1.92], "principal_strains_in_the_plane_percent": [-2.28, -1.18], "strain_along_the_growth_percent": 1.05, "mean_bonds_A": {"In–O": 2.124, "Ga–O": 1.997, "Al–O": 1.944, "Ga–O in tetrahedra": 1.837}, "electronic_permittivity_r2scan": 3.68, "share_of_exact_exchange": 0.271, "orbitals_of_the_edges_r2scan": {"valence": {"O 2p": 0.985, "Ga 3d": 0.011}, "conduction": {"O 2s": 0.309, "O 2p": 0.039, "In 5s": 0.117, "Ga 4s": 0.486, "Ga 4p": 0.009, "Al 3s": 0.038}}, "gap_eV": {"r²SCAN": 3.006, "HSE06": 4.125, "dielectric-dependent hybrid": 5.058, "that hybrid with spin–orbit coupling": 5.059}, "structure_before_relaxing_A": {"symbols": ["O", "O", "O", "O", "O", "O", "O", "O", "O", "O", "O", "O", "In", "Ga", "Ga", "Al", "Ga", "Ga", "Ga", "Ga"], "cell": [[5.761, 0.0, 0.0], [-2.910677, 11.787965, 0.0], [0.0, 0.0, 3.102284]], "positions": [[0.153448, 1.945014, 0.0], [2.739896, 2.039318, 0.0], [0.036881, 5.846831, 0.0], [2.813442, 5.941134, 0.0], [0.110427, 9.748647, 0.0], [2.696875, 9.842951, 0.0], [4.26878, 0.047152, 1.551142], [1.565766, 3.854665, 1.551142], [4.152213, 3.948968, 1.551142], [-1.30189, 7.838997, 1.551142], [1.284557, 7.933301, 1.551142], [-1.418457, 11.740813, 1.551142], [2.962416, 4.007908, 0.0], [-0.112093, 7.780057, 0.0], [1.343246, 1.886074, 1.551142], [1.507077, 9.901891, 1.551142], [4.318034, 1.060917, 0.0], [-1.467711, 10.727048, 0.0], [-0.012373, 4.833066, 1.551142], [2.862695, 6.954899, 1.551142]]}, "structure_after_relaxing_A": {"symbols": ["O", "O", "O", "O", "O", "O", "O", "O", "O", "O", "O", "O", "In", "Ga", "Ga", "Al", "Ga", "Ga", "Ga", "Ga"], "cell": [[5.761, 0.0, 0.0], [-2.910677, 11.787965, 0.0], [0.0, 0.0, 3.102276]], "positions": [[0.102936, 1.819482, 0.0], [2.674325, 1.872551, 0.0], [0.084745, 5.93167, 0.0], [2.860837, 6.135636, 0.0], [0.150117, 9.795864, 0.0], [2.62812, 9.835543, 0.0], [4.267957, -0.056268, 1.551138], [1.483926, 3.790269, 1.551138], [4.33244, 3.910696, 1.551138], [-1.252485, 7.94404, 1.551138], [1.291101, 8.042142, 1.551138], [-1.470446, 11.649114, 1.551138], [2.97279, 4.01959, 0.0], [-0.076445, 7.84991, 0.0], [1.263636, 1.768057, 1.551138], [1.490759, 9.916997, 1.551138], [4.266563, 0.931609, 0.0], [-1.500142, 10.665137, 0.0], [0.043451, 4.934636, 1.551138], [2.889044, 7.122979, 1.551138]]}}], "superlattice": {"thicknesses_A": {"β-Al₀.₂₅In₀.₂₅Ga₁.₅O₃": 10.9, "β-Al₀.₅Ga₁.₅O₃": 10.5}, "atoms_held": [2, 5, 9, 12, 16, 19, 22, 25, 29, 32, 36, 39, 44, 47, 50, 53, 58, 61, 64, 67, 71, 74, 78, 81, 85, 88, 93, 96, 100, 103, 107, 110, 113, 116, 121, 124, 127, 130, 135, 138], "structure_before_relaxing_A": {"symbols": ["O", "O", "O", "O", "O", "O", "O", "O", "O", "O", "O", "O", "O", "O", "O", "O", "O", "O", "O", "O", "O", "O", "O", "O", "O", "O", "O", "O", "O", "O", "O", "O", "O", "O", "O", "O", "O", "O", "O", "O", "O", "O", "In", "In", "In", "In", "Ga", "Ga", "Ga", "Ga", "Ga", "Ga", "Al", "Al", "Al", "Al", "Ga", "Ga", "Ga", "Ga", "Ga", "Ga", "Ga", "Ga", "Ga", "Ga", "Ga", "Ga", "Ga", "Ga", "O", "O", "O", "O", "O", "O", "O", "O", "O", "O", "O", "O", "O", "O", "O", "O", "O", "O", "O", "O", "O", "O", "O", "O", "O", "O", "O", "O", "O", "O", "O", "O", "O", "O", "O", "O", "O", "O", "O", "O", "O", "O", "Al", "Al", "Al", "Al", "Al", "Al", "Al", "Ga", "Ga", "Ga", "Ga", "Ga", "Ga", "Ga", "Ga", "Ga", "Ga", "Ga", "Ga", "Ga", "Ga", "Ga", "Ga", "Ga", "Ga", "Ga", "Ga", "Ga"], "cell": [[5.761, 0.0, 0.0], [-2.910677, 11.787965, 0.0], [0.0, 0.0, 21.345124]], "positions": [[0.102936, 1.819482, 0.0], [0.102936, 1.819482, 3.102276], [0.102936, 1.819482, 6.204552], [0.102936, 1.819482, 9.306828], [2.674325, 1.872551, 3.102276], [2.674325, 1.872551, 6.204552], [2.674325, 1.872551, 9.306828], [0.084745, 5.93167, 0.0], [0.084745, 5.93167, 3.102276], [0.084745, 5.93167, 6.204552], [0.084745, 5.93167, 9.306828], [2.860837, 6.135636, 3.102276], [2.860837, 6.135636, 6.204552], [2.860837, 6.135636, 9.306828], [0.150117, 9.795864, 0.0], [0.150117, 9.795864, 3.102276], [0.150117, 9.795864, 6.204552], [0.150117, 9.795864, 9.306828], [2.62812, 9.835543, 3.102276], [2.62812, 9.835543, 6.204552], [2.62812, 9.835543, 9.306828], [1.35728, 11.731697, 1.551138], [1.35728, 11.731697, 4.653414], [1.35728, 11.731697, 7.75569], [1.483926, 3.790269, 1.551138], [1.483926, 3.790269, 4.653414], [1.483926, 3.790269, 7.75569], [1.483926, 3.790269, 10.857966], [4.33244, 3.910696, 1.551138], [4.33244, 3.910696, 4.653414], [4.33244, 3.910696, 7.75569], [-1.252485, 7.94404, 1.551138], [-1.252485, 7.94404, 4.653414], [-1.252485, 7.94404, 7.75569], [-1.252485, 7.94404, 10.857966], [1.291101, 8.042142, 1.551138], [1.291101, 8.042142, 4.653414], [1.291101, 8.042142, 7.75569], [-1.470446, 11.649114, 1.551138], [-1.470446, 11.649114, 4.653414], [-1.470446, 11.649114, 7.75569], [-1.470446, 11.649114, 10.857966], [2.97279, 4.01959, 0.0], [2.97279, 4.01959, 3.102276], [2.97279, 4.01959, 6.204552], [2.97279, 4.01959, 9.306828], [-0.076445, 7.84991, 3.102276], [-0.076445, 7.84991, 6.204552], [-0.076445, 7.84991, 9.306828], [1.263636, 1.768057, 1.551138], [1.263636, 1.768057, 4.653414], [1.263636, 1.768057, 7.75569], [1.490759, 9.916997, 1.551138], [1.490759, 9.916997, 4.653414], [1.490759, 9.916997, 7.75569], [1.490759, 9.916997, 10.857966], [4.266563, 0.931609, 0.0], [4.266563, 0.931609, 3.102276], [4.266563, 0.931609, 6.204552], [4.266563, 0.931609, 9.306828], [-1.500142, 10.665137, 3.102276], [-1.500142, 10.665137, 6.204552], [-1.500142, 10.665137, 9.306828], [0.043451, 4.934636, 1.551138], [0.043451, 4.934636, 4.653414], [0.043451, 4.934636, 7.75569], [2.889044, 7.122979, 1.551138], [2.889044, 7.122979, 4.653414], [2.889044, 7.122979, 7.75569], [2.889044, 7.122979, 10.857966], [0.148571, 1.977294, 12.356131], [0.148571, 1.977294, 15.352462], [0.148571, 1.977294, 18.348793], [2.762828, 2.112978, 12.356131], [2.762828, 2.112978, 15.352462], [2.762828, 2.112978, 18.348793], [2.762828, 2.112978, -0.0], [0.02595, 5.896006, 12.356131], [0.02595, 5.896006, 15.352462], [0.02595, 5.896006, 18.348793], [2.824373, 5.89196, 12.356131], [2.824373, 5.89196, 15.352462], [2.824373, 5.89196, 18.348793], [2.824373, 5.89196, -0.0], [0.087495, 9.674987, 12.356131], [0.087495, 9.674987, 15.352462], [0.087495, 9.674987, 18.348793], [2.701752, 9.810671, 12.356131], [2.701752, 9.810671, 15.352462], [2.701752, 9.810671, 18.348793], [2.701752, 9.810671, -0.0], [4.266325, 0.030011, 10.857966], [4.266325, 0.030011, 13.854297], [4.266325, 0.030011, 16.850628], [4.266325, 0.030011, 19.846959], [1.598847, 3.895765, 13.854297], [1.598847, 3.895765, 16.850628], [1.598847, 3.895765, 19.846959], [4.111105, 3.992489, 10.857966], [4.111105, 3.992489, 13.854297], [4.111105, 3.992489, 16.850628], [4.111105, 3.992489, 19.846959], [-1.260782, 7.795476, 13.854297], [-1.260782, 7.795476, 16.850628], [-1.260782, 7.795476, 19.846959], [1.251476, 7.8922, 10.857966], [1.251476, 7.8922, 13.854297], [1.251476, 7.8922, 16.850628], [1.251476, 7.8922, 19.846959], [-1.416002, 11.757954, 13.854297], [-1.416002, 11.757954, 16.850628], [-1.416002, 11.757954, 19.846959], [2.954173, 4.044732, 12.356131], [2.954173, 4.044732, 15.352462], [2.954173, 4.044732, 18.348793], [-0.10385, 7.743233, 12.356131], [-0.10385, 7.743233, 15.352462], [-0.10385, 7.743233, 18.348793], [-0.10385, 7.743233, -0.0], [1.365793, 1.907407, 10.857966], [1.365793, 1.907407, 13.854297], [1.365793, 1.907407, 16.850628], [1.365793, 1.907407, 19.846959], [1.48453, 9.880558, 13.854297], [1.48453, 9.880558, 16.850628], [1.48453, 9.880558, 19.846959], [4.314434, 1.085655, 12.356131], [4.314434, 1.085655, 15.352462], [4.314434, 1.085655, 18.348793], [-1.464111, 10.702311, 12.356131], [-1.464111, 10.702311, 15.352462], [-1.464111, 10.702311, 18.348793], [-1.464111, 10.702311, -0.0], [-0.021219, 4.838561, 10.857966], [-0.021219, 4.838561, 13.854297], [-0.021219, 4.838561, 16.850628], [-0.021219, 4.838561, 19.846959], [2.871541, 6.949404, 13.854297], [2.871541, 6.949404, 16.850628], [2.871541, 6.949404, 19.846959]]}, "structure_after_relaxing_A": {"symbols": ["O", "O", "O", "O", "O", "O", "O", "O", "O", "O", "O", "O", "O", "O", "O", "O", "O", "O", "O", "O", "O", "O", "O", "O", "O", "O", "O", "O", "O", "O", "O", "O", "O", "O", "O", "O", "O", "O", "O", "O", "O", "O", "In", "In", "In", "In", "Ga", "Ga", "Ga", "Ga", "Ga", "Ga", "Al", "Al", "Al", "Al", "Ga", "Ga", "Ga", "Ga", "Ga", "Ga", "Ga", "Ga", "Ga", "Ga", "Ga", "Ga", "Ga", "Ga", "O", "O", "O", "O", "O", "O", "O", "O", "O", "O", "O", "O", "O", "O", "O", "O", "O", "O", "O", "O", "O", "O", "O", "O", "O", "O", "O", "O", "O", "O", "O", "O", "O", "O", "O", "O", "O", "O", "O", "O", "O", "O", "Al", "Al", "Al", "Al", "Al", "Al", "Al", "Ga", "Ga", "Ga", "Ga", "Ga", "Ga", "Ga", "Ga", "Ga", "Ga", "Ga", "Ga", "Ga", "Ga", "Ga", "Ga", "Ga", "Ga", "Ga", "Ga", "Ga"], "cell": [[5.761, 0.0, 0.0], [-2.910677, 11.787965, 0.0], [0.0, 0.0, 21.345124]], "positions": [[0.10839, 1.89211, 0.03416], [0.096542, 1.833229, 3.116039], [0.102936, 1.819482, 6.204552], [0.101669, 1.879113, 9.30281], [2.674145, 1.88547, 3.118017], [2.674325, 1.872551, 6.204552], [2.690715, 1.899428, 9.299961], [0.043469, 5.932327, 0.007888], [0.086418, 5.925397, 3.10741], [0.084745, 5.93167, 6.204552], [0.046933, 5.873024, 9.32617], [2.8684, 6.144067, 3.108922], [2.860837, 6.135636, 6.204552], [2.839057, 6.125825, 9.278242], [0.114663, 9.716556, 0.072151], [0.143613, 9.786393, 3.101791], [0.150117, 9.795864, 6.204552], [0.13616, 9.767725, 9.316964], [2.628541, 9.816714, 3.114199], [2.62812, 9.835543, 6.204552], [2.625227, 9.835187, 9.285877], [1.351587, 11.727129, 1.575932], [1.35728, 11.731697, 4.653414], [1.353773, 11.728336, 7.755004], [1.499385, 3.8061, 1.548745], [1.483926, 3.790269, 4.653414], [1.500311, 3.794504, 7.773915], [1.548775, 3.842647, 10.976176], [4.343867, 3.897727, 1.540876], [4.33244, 3.910696, 4.653414], [4.323466, 3.904382, 7.775838], [-1.219796, 7.896091, 1.508534], [-1.252485, 7.94404, 4.653414], [-1.251018, 7.935272, 7.764109], [-1.259213, 7.855698, 10.90091], [1.267374, 8.011951, 1.528516], [1.291101, 8.042142, 4.653414], [1.281291, 8.034459, 7.757977], [-1.466126, 11.679157, 1.58316], [-1.470446, 11.649114, 4.653414], [-1.471097, 11.663041, 7.750804], [-1.444448, 11.704003, 10.812877], [3.001987, 4.035044, -0.031423], [2.981028, 4.035485, 3.094138], [2.97279, 4.01959, 6.204552], [2.999086, 4.036464, 9.366575], [-0.084731, 7.834, 3.091449], [-0.076445, 7.84991, 6.204552], [-0.099383, 7.801322, 9.333667], [1.273358, 1.803593, 1.581916], [1.263636, 1.768057, 4.653414], [1.272037, 1.790841, 7.74903], [1.464933, 9.896513, 1.590417], [1.490759, 9.916997, 4.653414], [1.485068, 9.905932, 7.748667], [1.468183, 9.892155, 10.807157], [4.28994, 0.97038, 0.06092], [4.263093, 0.944487, 3.115742], [4.266563, 0.931609, 6.204552], [4.283924, 0.945329, 9.290721], [-1.506718, 10.663549, 3.110583], [-1.500142, 10.665137, 6.204552], [-1.501889, 10.669599, 9.292034], [0.049885, 4.938164, 1.551219], [0.043451, 4.934636, 4.653414], [0.045461, 4.919508, 7.752193], [2.893106, 7.141664, 1.565095], [2.889044, 7.122979, 4.653414], [2.88417, 7.126016, 7.748299], [2.871417, 7.035786, 10.868565], [0.143551, 1.897252, 12.345576], [0.148571, 1.977294, 15.352462], [0.152661, 1.914249, 18.34544], [2.755114, 2.076034, 12.35852], [2.762828, 2.112978, 15.352462], [2.751198, 2.08857, 18.349082], [2.688103, 1.90287, 0.042733], [0.054765, 5.95086, 12.371494], [0.02595, 5.896006, 15.352462], [0.052506, 5.947008, 18.320283], [2.822634, 5.90478, 12.329483], [2.824373, 5.89196, 15.352462], [2.829956, 5.914888, 18.375558], [2.832803, 6.108863, 0.062477], [0.106402, 9.704392, 12.312409], [0.087495, 9.674987, 15.352462], [0.093914, 9.68742, 18.340497], [2.658831, 9.827807, 12.274317], [2.701752, 9.810671, 15.352462], [2.700508, 9.789961, 18.363562], [2.656722, 9.81982, 0.113819], [4.259718, -0.046297, 10.836256], [4.261161, 0.02448, 13.856468], [4.266325, 0.030011, 16.850628], [4.258919, 0.005501, 19.851516], [1.595263, 3.890446, 13.858661], [1.598847, 3.895765, 16.850628], [1.548164, 3.854678, 19.718343], [4.215853, 3.958963, 11.060442], [4.113777, 4.005991, 13.884393], [4.111105, 3.992489, 16.850628], [4.229745, 3.962521, 19.638777], [-1.263607, 7.814336, 13.856191], [-1.260782, 7.795476, 16.850628], [-1.231219, 7.852938, 19.850231], [1.275347, 7.986905, 10.879245], [1.259333, 7.908431, 13.853107], [1.251476, 7.8922, 16.850628], [1.251335, 7.933173, 19.859011], [-1.425784, 11.727139, 13.835979], [-1.416002, 11.757954, 16.850628], [-1.449356, 11.693565, 19.876271], [2.946189, 4.023879, 12.420207], [2.954173, 4.044732, 15.352462], [2.945504, 4.037363, 18.294533], [-0.08291, 7.793891, 12.374627], [-0.10385, 7.743233, 15.352462], [-0.093609, 7.781253, 18.333171], [-0.071006, 7.806895, 0.006415], [1.315271, 1.83298, 10.824238], [1.358657, 1.873991, 13.841648], [1.365793, 1.907407, 16.850628], [1.32033, 1.834966, 19.862297], [1.495403, 9.89326, 13.834032], [1.48453, 9.880558, 16.850628], [1.497134, 9.894814, 19.884969], [4.294271, 1.037386, 12.325084], [4.314434, 1.085655, 15.352462], [4.299289, 1.073312, 18.35694], [-1.4829, 10.6752, 12.326334], [-1.464111, 10.702311, 15.352462], [-1.469228, 10.69254, 18.346649], [-1.483055, 10.66779, 0.056819], [0.012933, 4.879892, 10.892433], [-0.018825, 4.850816, 13.84807], [-0.021219, 4.838561, 16.850628], [0.01821, 4.901377, 19.810557], [2.875135, 6.949496, 13.847267], [2.871541, 6.949404, 16.850628], [2.892064, 7.041343, 19.835952]]}}, "run_times": ["r²SCAN relaxation of a strained layer in the DFT code, 2 runs (20 atoms): 26 to 53 s each on 16 vCPUs (AMD EPYC, Intel Xeon).", "r²SCAN bands and permittivity of a strained layer in the DFT code, 2 runs (20 atoms): 60 to 76 s each on 16 vCPUs (AMD EPYC).", "r²SCAN, HSE06, dielectric-dependent hybrid and spin–orbit levels of a strained layer in the DFT code, 2 runs (20 atoms): 65 to 74 s each on 16 vCPUs (AMD EPYC).", "r²SCAN relaxation of the superlattice (140 atoms): 191 s on 16 vCPUs (AMD EPYC)."]}